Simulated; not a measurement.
{"formula": "CsRb2PtO4", "space_group": "Immm", "property": "band gap", "method": {"name": "HSE06, without phonons or spin–orbit coupling", "program": "dft", "known_error": "In our one test on a magnet of a 4d or 5d metal HSE06's gap was about 2 eV wider than the measured one, and in 44 magnetic insulators of 3d metals it missed by 0.7 eV on average."}, "notes": ["Whether the gap is direct is judged in the zone of the magnetic cell, which is twice as large as the crystal's primitive cell and folds its bands.", "Spin–orbit coupling, which is left out, may change this gap.", "The remaining notes are on the crystal's structure and ground state.", "The magnetic orders were compared without spin–orbit coupling, which is strong on Pt, and can change which is lowest.", "r²SCAN can choose the wrong magnetic order, or give one to a crystal that really has none."], "values": {"band_gap_eV": 2.18, "gap_type": "indirect", "least_direct_gap_eV": 2.22, "band_gap_with_spin_orbit_eV": null}, "structure": {"cell": {"a": 4.206, "b": 6.573, "c": 12.469}, "sites": [["Cs", "2a", 0, 0, 0], ["Rb", "4j", 0.5, 0, 0.2734], ["Pt", "2c", 0.5, 0.5, 0], ["O", "8l", 0, 0.2023, 0.3925]], "relaxed_in": "r²SCAN", "starting_structure": "a calculated one from the Alexandria database"}, "ground_state": {"method": "r²SCAN", "program": "dft", "energy_above_hull_meV_per_atom": 0, "band_gap_eV": 1.02, "band_gap_with_spin_orbit_eV": 0.9, "magnetic_order": "antiferromagnetic"}, "notes_on_the_results": {"notes": ["HSE06 with spin–orbit coupling isn't set up here for magnets. The change that the coupling makes in r²SCAN would leave a gap of 2.06 eV, but what it does to this partly filled shell there needn't hold in HSE06."]}, "run_times": {"this_property": ["HSE06 single point with band energies (16 atoms, 30 k-points, bands at 4 k-points, spin-polarised): 46 s on 16 vCPUs (AMD EPYC)."]}}